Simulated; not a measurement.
{"formula": "Bi2ScO4F", "space_group": "P4/mmm", "property": "phonon spectrum", "method": {"name": "harmonic phonons by finite displacements in r²SCAN", "program": "Our DFT code for the forces and phonopy 4.13 for the interpolation, with our own scripts for the force constants and sums", "known_error": "In our tests of r²SCAN, 11 of 136 crystals with a measured structure had an imaginary mode, and in 7 crystals whose lowest mode was at 20i to 73i cm⁻¹, VASP's lay within 9 cm⁻¹ of it."}, "notes": ["The force constants are from frozen waves at 8 distinct wavevectors, on a superlattice that is at least 10 Å across.", "The LO–TO splitting is from Born charges and ε∞ found by perturbation theory in our DFT code with r²SCAN.", "The optical frequencies at Γ are without the shift of the longitudinal modes.", "The zone's boundary is listed only where a wave doubles the cell.", "The dispersion's lines are in the reciprocal axes of the conventional cell, and run from Γ up to the wave that doubles the primitive cell. A point with * is interpolated, which is least sure for the lowest branches, and can make a real mode imaginary. At ζ = 0 the longitudinal modes have their shift for that direction.", "A negative frequency is an imaginary one.", "The vibrations are calculated without spin–orbit coupling, which can shift them with such heavy atoms.", "The remaining notes are on the crystal's structure and ground state.", "The gap in r²SCAN is typically 20 to 30% too narrow, by our tests.", "With spin–orbit coupling a gap in r²SCAN is usually too narrow, so it needn't be nearer the real one than the gap without."], "caution": "Some of these results are doubtful; see the notes after them.", "structure": {"cell": {"a": 3.707, "c": 8.379}, "sites": [["Bi", "2g", 0, 0, 0.2918], ["Sc", "1c", 0.5, 0.5, 0], ["O", "4i", 0, 0.5, 0.1527], ["F", "1d", 0.5, 0.5, 0.5]], "relaxed_in": "r²SCAN", "starting_structure": "a calculated one from the Open Quantum Materials Database"}, "values": {"has_imaginary_modes": true, "most_imaginary_frequency_cm-1": -86, "most_imaginary_at": "A", "highest_frequency_cm-1": 655, "optical_frequencies_at_gamma_cm-1": [-44, -44, 40, 40, 48, 148, 163, 163, 272, 272, 275, 275, 310, 318, 468, 469, 514, 514, 532, 532, 592], "highest_longitudinal_frequency_at_gamma_cm-1": 619, "frequencies_at_zone_boundary_cm-1": {"A": [-86, 45, 45, 61, 112, 112, 123, 129, 129, 138, 172, 178, 249, 259, 259, 289, 289, 302, 447, 447, 505, 567, 632, 638], "M": [-86, 20, 20, 56, 115, 123, 123, 129, 129, 147, 172, 178, 249, 262, 262, 283, 283, 302, 448, 448, 504, 568, 610, 655], "X": [-49, 53, 63, 67, 73, 94, 101, 148, 152, 166, 208, 250, 268, 374, 392, 397, 398, 429, 465, 501, 505, 523, 526, 601], "Z": [-45, -45, -21, -21, 47, 47, 70, 121, 162, 162, 181, 270, 270, 278, 278, 310, 320, 469, 516, 516, 531, 531, 588, 590], "R": [-36, 53, 69, 70, 82, 93, 98, 123, 153, 166, 209, 255, 267, 374, 393, 397, 413, 428, 466, 492, 500, 522, 557, 576]}, "dispersion_cm-1": {"(ζ, 0, 0)": {"ζ = 0": [-44, 0, 0, 0, 40, 40, 48, 75, 148, 163, 166, 272, 275, 275, 310, 318, 446, 468, 469, 514, 514, 532, 592, 619], "ζ = 1/8*": [-42, -21, 37, 38, 49, 51, 71, 81, 145, 164, 185, 267, 283, 290, 302, 330, 446, 453, 465, 511, 520, 529, 585, 618], "ζ = 1/4*": [-35, -28, 48, 62, 62, 64, 101, 115, 145, 164, 223, 244, 280, 314, 326, 356, 427, 444, 464, 500, 522, 526, 568, 612], "ζ = 3/8*": [-44, 38, 64, 66, 71, 72, 113, 143, 147, 165, 219, 255, 259, 354, 371, 379, 409, 434, 480, 482, 509, 527, 545, 605], "ζ = 1/2": [-49, 53, 63, 67, 73, 94, 101, 148, 152, 166, 208, 250, 268, 374, 392, 397, 398, 429, 465, 501, 505, 523, 526, 601]}, "(ζ, ζ, 0)": {"ζ = 0": [-44, 0, 0, 0, 40, 40, 48, 75, 148, 163, 166, 272, 275, 275, 310, 318, 446, 468, 469, 514, 514, 532, 592, 619], "ζ = 1/8*": [-38, -30, 37, 38, 56, 57, 84, 96, 145, 183, 190, 258, 261, 276, 302, 349, 443, 460, 461, 496, 518, 535, 579, 624], "ζ = 1/4": [-38, -23, 56, 59, 74, 75, 112, 115, 154, 221, 224, 233, 239, 240, 273, 352, 422, 432, 453, 480, 482, 558, 573, 636], "ζ = 3/8*": [13, 33, 45, 80, 90, 111, 119, 120, 148, 154, 195, 206, 253, 254, 257, 306, 333, 344, 456, 464, 491, 562, 602, 649], "ζ = 1/2": [-86, 20, 20, 56, 115, 123, 123, 129, 129, 147, 172, 178, 249, 262, 262, 283, 283, 302, 448, 448, 504, 568, 610, 655]}, "(0, 0, ζ)": {"ζ = 0": [-44, -44, 0, 0, 0, 40, 40, 148, 163, 163, 175, 272, 272, 275, 275, 310, 318, 469, 514, 514, 532, 532, 586, 592], "ζ = 1/8*": [-44, -44, -9, -9, 23, 42, 42, 145, 163, 163, 176, 271, 271, 276, 276, 310, 319, 469, 515, 515, 532, 532, 586, 592], "ζ = 1/4*": [-45, -45, -16, -16, 44, 44, 44, 136, 162, 162, 179, 271, 271, 277, 277, 310, 319, 469, 515, 515, 531, 531, 587, 592], "ζ = 3/8*": [-45, -45, -20, -20, 46, 46, 62, 126, 162, 162, 181, 270, 270, 277, 277, 310, 320, 469, 515, 515, 531, 531, 588, 591], "ζ = 1/2": [-45, -45, -21, -21, 47, 47, 70, 121, 162, 162, 181, 270, 270, 278, 278, 310, 320, 469, 516, 516, 531, 531, 588, 590]}}, "density_of_states": {"bin_width_cm-1": 40, "percent_of_modes": [4, 11, 10, 8, 4, 5, 10, 5, 4, 3, 4, 9, 5, 5, 4, 4, 1], "percent_imaginary": 4.9}, "mean_frequency_cm-1": null, "zero_point_energy_meV_per_atom": null, "vibrational_entropy_J_per_K_mol_atoms": null, "isochoric_heat_capacity_J_per_K_mol_atoms": null}, "ground_state": {"method": "r²SCAN", "program": "our DFT code", "energy_above_hull_meV_per_atom": 64, "magnetic_order": "none"}, "notes_on_the_results": {"notes": ["There are imaginary modes at 8 of the 8 wavevectors that were calculated. The lowest calculated mode is 86i cm⁻¹ at A. It has 100% of its kinetic energy on O, and moves the atoms mostly perpendicular to c. O moves furthest. So the crystal would distort at 0 K, unless zero-point motion prevents it. Heat can make such a structure stable, which harmonic phonons can't show.", "The sums over the modes don't count as values, since they need every mode to be real. With every imaginary mode, which is 4.9% of all, taken as a real one of the same size, the sums over the zone give a mean frequency of 272 cm⁻¹, a zero-point energy of 50.6 meV per atom, and at 298 K an entropy of 29.1 and a heat capacity of 20.8 J/(K·mol of atoms)."]}, "run_times": {"this_property": ["Our DFT code, r²SCAN single point, 9 runs (8 atoms, 256 k-points): 11 to 27 s each on 4 vCPUs, summing to 3.5 min.", "Our DFT code, r²SCAN single point, 25 runs: from 9 s (16 atoms, 128 k-points) to 48 s (32 atoms, 64 k-points) on 16 vCPUs, summing to 8.4 min.", "Our DFT code, r²SCAN DFPT permittivity and Born charges with their ground state (8 atoms, 128 k-points, further k-points of its own for the field's response): 35 s on 4 vCPUs (AMD EPYC).", "phonopy, phonon spectrum and thermal properties from given force constants (8 atoms): 2 s on 4 vCPUs (AMD EPYC).", "phonopy, phonon density of states from given force constants (8 atoms): 2 s on 4 vCPUs (AMD EPYC).", "phonopy, phonon dispersion from given force constants (8 atoms): 2 s on 4 vCPUs (AMD EPYC).", "Together these used 2.5 vCPU-hours."]}}